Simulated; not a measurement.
{"material": "amorphous Sn₇₁Ga₂₁In₈ oxide", "family": "amorphous oxide semiconductors", "design": {"base": "Sn", "second": "Ga", "second_percent": 21, "third": "In", "third_percent": 8, "fourth": null, "fourth_percent": 0}, "nominal_atomic_percent": {"Ga": 7.36, "In": 2.8, "O": 64.97, "Sn": 24.87}, "method": "One cell of this glass, which learned potentials quenched from the melt and DFT then relaxed. One cell's values scatter about the glass's. Springs kept the hot anions from pairing. So fast a quench leaves more disorder than a real glass has, and the composition may really crystallise or unmix. VASP then calculated the cells in r²SCAN+rVV10 at one k-point, without spin. A cell counts as relaxed if no force is over 0.15 eV/Å. A learned potential proposes how the ions follow a strain or a field, and directions in which it slides are pinned. That can leave one cell's modulus a fifth too high. The moduli are Voigt's averages, an upper bound. Neighbours are counted within 1.32 times the cation's usual distance to its three nearest anions, and their means are over the cations. The mean bond length averages each kind of bond's median. The formation energy is from the elements' crystals and molecules, whose runs had their own cutoff and k-meshes, with no correction. The electrons' responses are plain r²SCAN's. ε∞ is from our DFT code, by perturbation theory on a 3×3×3 mesh, with the cells as VASP had relaxed them. The ions' part of κ is VASP's, with Born charges from a finite field at one k-point. The spectrum is VASP's, of independent electrons on a 3×3×3 mesh, with the empty bands raised by HSE06's shift. Tauc's line is fitted where α is 30,000 to 200,000 per cm, and no gap is given where it ends well below the cells' lowest transitions. The index is at 633 nm, from our DFT code's ε∞, with that spectrum's dispersion.", "check_against_measurements": {"summary": "Against measurements on dense films and bulk glasses of oxides and oxynitrides, this method's mean error, and its root-mean-square error in a change, were: density 1% low and 5% (45 cases); Young's modulus 18% low and 21% (29 cases); index 1% high and 3% (34 cases); dielectric constant κ 3% low and 37% (76 cases); Tauc gap 13% low and 23% (31 cases, and 1 with no value). Over amorphous materials of all sorts, they were 1% high and 2% for 50 bond lengths, and 1% high and 13% for 53 coordination numbers. No formation energy or thermal conductivity was compared. Those cases had ε∞ from VASP's finite field at one k-point, so the index and κ with our DFT code's ε∞ haven't been compared with measurements.", "properties": {"density": {"bar": "met", "least_change_taken_as_resolved": "12%"}, "Young's modulus": {"bar": "missed, with an error in a change of 21% (23% among films), against a bar of 11% and 64% for predicting no change", "least_change_taken_as_resolved": "26%"}, "refractive index": {"bar": "missed, with an error in a change of 4.1% among films, against a bar of 3.5% and 19% for predicting no change", "least_change_taken_as_resolved": "7%"}, "dielectric constant κ": {"bar": "missed, with an error in a change of 37% (45% among films), against a bar of 15% and 90% for predicting no change", "least_change_taken_as_resolved": "57%"}, "mean bond length": {"bar": "missed, with an error in a change of 2.7% among films, against a bar of 2% and 22% for predicting no change", "least_change_taken_as_resolved": "4%"}, "mean coordination number": {"bar": "missed, with an error in a change of 13% (15% among films), against a bar of 10% and 69% for predicting no change", "least_change_taken_as_resolved": "17%"}}}, "atoms_in_the_cell": {"Ga": 7, "In": 3, "O": 65, "Sn": 25}, "density_g_per_cm3": 6.353, "youngs_modulus_gpa": 115.2, "mean_coordination": 5.514, "mean_bond_length_angstrom": 2.044, "formation_energy_ev_per_atom": -1.78, "static_dielectric_constant": 13.856, "refractive_index": 2.111, "bulk_modulus_gpa": 124.995, "shear_modulus_gpa": 42.781, "electronic_dielectric_constant": 4.216, "hse06_gap_between_levels_at_gamma_ev": 1.936, "failures": [], "structure_from_the_learned_potential": {"cubic_cell_side_angstrom": 10.817, "positions_angstrom": {"Ga": [[1.866, 3.799, 1.553], [1.839, 6.329, 3.206], [6.417, 5.676, 2.32], [4.231, 4.806, 3.983], [4.006, 6.004, 0.987], [6.105, 8.873, 10.515], [2.183, 6.18, 6.395]], "In": [[8.564, 1.729, 6.78], [0.252, 8.92, 10.408], [0.787, 1.323, 8.585]], "O": [[7.787, 8.09, 10.454], [2.397, 7.026, 1.588], [1.807, 2.202, 6.906], [6.973, 5.645, 9.216], [9.27, 9.233, 6.077], [2.269, 2.072, 1.362], [2.233, 1.098, 4.594], [3.884, 4.291, 5.693], [4.671, 6.241, 2.774], [10.22, 8.152, 8.683], [2.596, 4.566, 3.062], [5.361, 2.192, 0.196], [1.016, 4.485, 5.742], [4.408, 7.281, 6.766], [2.978, 4.641, 0.196], [10.226, 7.803, 1.178], [2.194, 5.579, 8.113], [5.396, 8.152, 8.912], [4.71, 4.562, 8.587], [1.766, 9.993, 1.883], [0.33, 6.885, 6.146], [10.02, 2.137, 0.639], [3.84, 8.996, 3.07], [7.265, 0.224, 6.674], [0.811, 3.273, 9.371], [0.675, 9.382, 4.728], [6.6, 9.533, 1.492], [4.782, 7.665, 0.505], [0.989, 0.076, 10.23], [6.658, 10.816, 9.919], [9.485, 1.295, 8.644], [5.199, 0.913, 3.36], [8.541, 4.162, 2.885], [8.681, 8.929, 3.571], [4.638, 1.415, 6.172], [6.016, 4.277, 3.539], [8.198, 0.982, 4.068], [2.888, 6.75, 4.711], [9.379, 10.191, 0.35], [5.693, 4.997, 0.738], [3.201, 2.07, 9.025], [6.765, 2.615, 5.533], [0.148, 2.913, 3.307], [6.202, 9.343, 4.982], [7.655, 7.409, 7.351], [9.691, 5.225, 8.344], [10.341, 0.44, 2.697], [0.268, 4.579, 1.025], [4.404, 10.459, 0.327], [10.339, 1.127, 5.708], [6.052, 2.386, 8.436], [9.164, 3.566, 5.892], [2.096, 8.008, 7.223], [7.9, 6.744, 2.242], [3.449, 9.679, 5.483], [6.53, 4.841, 6.609], [8.684, 6.072, 5.148], [2.37, 8.515, 10.084], [8.113, 3.094, 10.05], [7.68, 1.429, 1.426], [1.228, 10.442, 7.425], [9.068, 5.642, 0.004], [3.94, 10.474, 8.176], [0.087, 6.203, 3.476], [6.24, 6.831, 4.727]], "Sn": [[3.522, 8.512, 8.4], [2.314, 10.081, 3.84], [7.801, 7.99, 5.304], [8.443, 0.999, 10.364], [8.656, 6.845, 9.137], [8.449, 8.723, 1.54], [5.227, 3.276, 6.776], [9.735, 10.433, 4.449], [7.537, 4.403, 4.843], [4.615, 8.036, 4.764], [2.919, 0.518, 6.558], [6.233, 3.874, 9.984], [10.107, 5.266, 6.368], [3.275, 8.832, 1.079], [5.911, 6.411, 7.715], [0.861, 2.57, 5.114], [6.264, 0.605, 5.02], [0.777, 0.869, 1.196], [5.826, 0.638, 1.546], [4.864, 0.978, 9.435], [9.148, 2.21, 2.66], [2.738, 4.022, 9.106], [9.749, 5.852, 1.959], [0.276, 8.751, 6.838], [9.968, 3.988, 10.163]]}}, "structure_relaxed_by_dft": {"cubic_cell_side_angstrom": 10.815, "positions_angstrom": {"Ga": [[1.858, 3.783, 1.565], [1.832, 6.327, 3.204], [6.42, 5.683, 2.317], [4.228, 4.816, 3.988], [4.006, 6.005, 0.981], [6.119, 8.873, 10.505], [2.175, 6.167, 6.392]], "In": [[8.559, 1.735, 6.796], [0.268, 8.906, 10.409], [0.794, 1.321, 8.586]], "O": [[7.802, 8.085, 10.454], [2.395, 7.03, 1.578], [1.811, 2.205, 6.903], [6.978, 5.64, 9.206], [9.27, 9.231, 6.083], [2.27, 2.05, 1.369], [2.231, 1.097, 4.58], [3.882, 4.303, 5.707], [4.669, 6.252, 2.774], [10.223, 8.147, 8.684], [2.593, 4.557, 3.07], [5.36, 2.195, 0.204], [1.021, 4.486, 5.74], [4.42, 7.286, 6.753], [2.975, 4.629, 0.202], [10.238, 7.802, 1.189], [2.202, 5.596, 8.127], [5.4, 8.145, 8.903], [4.707, 4.568, 8.594], [1.763, 9.987, 1.882], [0.323, 6.889, 6.138], [10.018, 2.139, 0.636], [3.843, 8.989, 3.067], [7.272, 0.219, 6.684], [0.809, 3.278, 9.364], [0.677, 9.388, 4.73], [6.609, 9.546, 1.491], [4.794, 7.672, 0.504], [0.991, 0.071, 10.225], [6.656, 10.805, 9.899], [9.487, 1.312, 8.65], [5.181, 0.895, 3.374], [8.539, 4.16, 2.884], [8.676, 8.929, 3.576], [4.63, 1.42, 6.17], [6.013, 4.274, 3.536], [8.188, 0.976, 4.07], [2.895, 6.747, 4.708], [9.38, 10.19, 0.345], [5.695, 5.0, 0.734], [3.204, 2.072, 9.018], [6.748, 2.618, 5.523], [0.146, 2.909, 3.299], [6.199, 9.341, 4.983], [7.657, 7.409, 7.344], [9.697, 5.214, 8.337], [10.323, 0.432, 2.693], [0.271, 4.582, 1.017], [4.396, 10.47, 0.339], [10.333, 1.136, 5.706], [6.052, 2.384, 8.435], [9.158, 3.564, 5.888], [2.099, 8.006, 7.21], [7.905, 6.753, 2.242], [3.451, 9.676, 5.484], [6.527, 4.839, 6.604], [8.675, 6.072, 5.141], [2.384, 8.52, 10.072], [8.103, 3.092, 10.055], [7.671, 1.427, 1.428], [1.231, 10.439, 7.426], [9.063, 5.637, 0.002], [3.938, 10.475, 8.18], [0.076, 6.194, 3.487], [6.238, 6.826, 4.723]], "Sn": [[3.527, 8.51, 8.386], [2.316, 10.074, 3.839], [7.802, 7.991, 5.3], [8.435, 0.993, 10.361], [8.66, 6.839, 9.132], [8.457, 8.727, 1.543], [5.222, 3.276, 6.781], [9.73, 10.433, 4.457], [7.533, 4.4, 4.841], [4.615, 8.036, 4.759], [2.917, 0.518, 6.558], [6.228, 3.876, 9.982], [10.103, 5.267, 6.355], [3.278, 8.835, 1.076], [5.916, 6.411, 7.708], [0.864, 2.57, 5.108], [6.262, 0.604, 5.036], [0.767, 0.859, 1.195], [5.815, 0.644, 1.559], [4.86, 0.978, 9.44], [9.137, 2.206, 2.66], [2.731, 4.027, 9.11], [9.749, 5.853, 1.955], [0.278, 8.749, 6.841], [9.96, 3.978, 10.163]]}}, "run_times": ["melt and quench on the learned potential PET-MAD-S 1.6, 6 runs (97 to 100 atoms): 8,906 to 14,450 s each on 4 vCPUs (AMD EPYC).", "r²SCAN response to a field in our DFT code, 4 runs (97 to 100 atoms): 24 to 29 s each on one H100."]}